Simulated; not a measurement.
{"formula": "BaIn4Ge2", "space_group": "P4_2/mnm", "property": "orbital make-up of the electronic states", "method": {"name": "r²SCAN, with Löwdin's projections of the states", "program": "our DFT code", "known_error": "In our tests on 61 crystals, our DFT code and VASP agreed within 0.05 eV on a centre and 1 point on a share nine times in ten, but another choice of orbitals often changes a share by 10 to 60% of itself, and typically moves a centre by 0.1 eV, or by 0.3 for an early metal's d and 0.7 for a metal's p."}, "notes": ["Our DFT code projects the states on free atoms' orbitals, made orthogonal by Löwdin's method, and our own script averages over energy, so counts and shares are approximate.", "A shell's centre is the mean energy of the middle 80% of its filled states, over all its element's atoms, and its marks are the means around their 10% and 90% points. Its count includes its share of the bonds, so a formally empty shell has one too.", "Energies are from the Fermi level, and states are counted down to −17 eV. A shell may have gaps between its marks, so its centre is a mean and needn't be a level. Weight in a distant band can pull a mark far out, and the centre too.", "Densities of states are of both spins, and are converged to about 5%, except beside narrow peaks and in dips. Those at the Fermi level are averaged over about 0.1 eV, so beside a steep edge they take in its tail.", "The rest of the states lies in shells that aren't named, such as most elements' outer s, or in no orbital, as between the atoms. Most metals' empty p shells aren't projected on, so their neighbours' counts and shares take in part of that weight.", "The empty d shell of Ba is projected on for the shares, and not for the counts.", "The d shell of Ba is wide enough to take in part of the neighbours' states, so its weight at the Fermi level can be too high.", "These states are calculated without spin–orbit coupling, which would split Ba 5p and In 5p."], "values": {"filled_shells": {"Ba 5p": {"electrons_per_atom": 6.0, "centre_eV": -14.24, "lower_mark_eV": -14.3, "upper_mark_eV": -13.9}, "In 5s": {"electrons_per_atom": 1.3, "centre_eV": -4.88, "lower_mark_eV": -9.1, "upper_mark_eV": -0.9}, "In 5p": {"electrons_per_atom": 1.8, "centre_eV": -3.88, "lower_mark_eV": -9.4, "upper_mark_eV": -0.7}, "Ge 4s": {"electrons_per_atom": 1.5, "centre_eV": -8.01, "lower_mark_eV": -10.0, "upper_mark_eV": -2.7}, "Ge 4p": {"electrons_per_atom": 2.9, "centre_eV": -2.83, "lower_mark_eV": -6.6, "upper_mark_eV": -0.7}}, "states_at_the_fermi_level_per_eV_per_atom": 0.37, "mean_states_per_eV_per_atom_in_ranges_from_the_fermi_level": {"−1.5 to 0 eV": 0.42, "−0.3 to 0 eV": 0.38, "0 to 0.3 eV": 0.43, "0 to 1.5 eV": 0.48}, "shares_at_the_fermi_level_percent": {"In 5p": 32, "Ge 4p": 26, "In 5s": 18, "Ba 5d": 12, "Ge 4s": 7, "the rest": 4}, "states_at_the_fermi_level_per_eV_per_atom_of_its_element": {"Ba 5d": 0.31, "In 5s": 0.12, "In 5p": 0.21, "Ge 4s": 0.092, "Ge 4p": 0.33}}, "structure": {"cell": {"a": 8.918, "c": 4.762}, "sites": [["Ba", "2a", 0, 0, 0], ["In", "8i", 0.1626, 0.5813, 0], ["Ge", "4f", 0.2833, 0.2833, 0]], "relaxed_in": "r²SCAN", "starting_structure": "a calculated one from the Alexandria database"}, "ground_state": {"method": "r²SCAN", "program": "our DFT code", "energy_above_hull_meV_per_atom": 138, "magnetic_order": "none"}, "notes_on_the_results": {"notes": ["Within 1.5 eV of the Fermi level the density of states, per eV and atom and averaged over about 0.1 eV, is highest (0.59) at +1.45 eV. Within 1.5 eV of the Fermi level it is lowest (0.35) at −0.30 eV."]}, "run_times": {"this_property": ["Our DFT code, r²SCAN single point with density of states, 2 runs (14 atoms, 128 k-points, 896-point k-mesh for the density of states): 61 to 82 s each on 16 vCPUs (Intel Xeon).", "Of these, the runs added for the analysis of the shells (methods run: r²SCAN) used 16 vCPU-minutes.", "Of these, the runs added for the analysis of the Fermi level (methods run: r²SCAN) used 22 vCPU-minutes.", "A calculation may also rest on runs that weren't added for it."]}}